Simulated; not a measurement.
{"property": "migration barrier of a dopant or an impurity", "host": "Y3Al5O12", "host_structure": "garnet", "guest": "Au", "defect": "interstitial Au", "charge": 1, "unpaired_electrons": 0, "choice_of_charge": "A rough first look in r²SCAN tried the charges +3, +1 and −1. This one was taken as the lowest of those over part of the gap. It needn't be the stable one at a given Fermi level.", "definition": "The highest point of the lowest path that was found on which the guest can travel without end in at least one direction, counted from the defect's lowest form (a form is a relaxed local minimum), at a fixed charge and spin. As for diffusion in equilibrium, the path needn't pass through that form, though a guest that starts there has to get out of it first. The guest may take a host atom's site while that atom stays beside it (within 3.3 Å for the lowest form, unless the path has a lower one, and about 4.7 Å on the way, or 0.3 Å more in the larger cell). It leaves out the energy to form the defect, and any trapping at others.", "method": "Plane-wave PAW DFT in our DFT code, on the host's r²SCAN lattice, with the supercell fixed and all atoms free. Forms were relaxed from many starts and joined by climbing-image elastic bands, in r²SCAN at 420 eV, in 80 sites with one mean-value k-point. The search then went on from its low forms and hops in 320 sites with the Γ point. In all it took 122 relaxations and 69 bands in r²SCAN. r²SCAN's barrier is from single points on the deciding structures, at 520 eV with one mean-value k-point. HSE06's adds to each of those the change from r²SCAN to HSE06 in the 80-site cell, where both relaxed the forms and the bands. HSE06 had no search of its own. The barrier has no spin polarisation. Single points at 420 eV, with the searches' k-points, then tested the lowest form and the highest saddle against r²SCAN's triplet and, if that lay under 2.5 eV above, against a start with opposite spins. Warnings about magnetism can come from those. A charged cell has a uniform background, and no correction, which would nearly cancel in a barrier. There is no zero-point, thermal, spin–orbit or added dispersion term.", "known_errors": "Against measured barriers of interstitials, r²SCAN missed 13 in covalent semiconductors, mostly silicon, by 0.11 eV on average (at worst 0.75 too low); 5 of H, Li and He in TiO₂, SnO₂ and In₂O₃ by 0.42 eV on average (at worst 1.15 too low); and 10 loosely measured ones, most in nitrides, by 0.43 eV on average (at worst 1.15 too low). HSE06 did about as well. None was of a halogen or in HfO₂, ZrO₂ or Al₂O₃, and a measured barrier can include trapping or be along a harder direction. The search can miss a lower form or path. A second one, with other random starts and twice the effort, moved 3 of 97 barriers by over 0.1 eV. VASP, on the same structures, came within 0.02 eV of 18 r²SCAN barriers of closed-shell defects in hosts with a gap, on average, and 0.11 at worst.", "migration_barrier_eV": {"r2SCAN": 0.89, "HSE06": 0.86}, "r2SCAN_barrier_is_for_travel": "in all three dimensions", "directions": {"about": "These are r²SCAN's as relaxed, and those by extent count from form A. Directions and planes are in the conventional cell, and stand for their equivalents, which together may span more dimensions than one path does. All but the lowest had a lighter search, and so are upper bounds.", "r2SCAN_barriers_by_extent_of_travel_eV": {"in all three dimensions": 0.89}}, "path": {"about": "Structures and energies here are r²SCAN's as relaxed, before the final single points, and energies count from form A. A letter stands for all of a form's copies by symmetry, and a hop may be taken either way. Up to five of the lowest forms are listed, with those on the path. Other atoms than those named may lie well off their sites.", "forms": {"A": {"r2SCAN_energy_eV": 0.0, "is": "Au between the sites, with a displaced Al atom 2.4 Å from it. Nearest to the guest are 2 O at 1.95 to 1.99 Å and 1 Al at 2.40 Å."}, "B": {"r2SCAN_energy_eV": 0.15, "is": "Au 0.9 Å from a site of Al, with a displaced Al atom 2.5 Å from it. Nearest to the guest are 2 O at 1.94 to 1.95 Å."}, "C": {"r2SCAN_energy_eV": 0.4, "is": "Au between the sites. Nearest to the guest are 2 O at 1.96 to 1.99 Å, 1 Al at 2.31 Å and 1 O at 2.37 Å."}, "D": {"r2SCAN_energy_eV": 0.54, "is": "Au between the sites. Nearest to the guest are 2 O at 1.95 Å."}, "E": {"r2SCAN_energy_eV": 0.64, "is": "Au between the sites, with a displaced Al atom 2.4 Å from it. Nearest to the guest are 2 O at 1.94 to 1.97 Å."}}, "hops": [{"hop": 1, "between": ["D", "A"], "largest_moves": "Au by 1.3 Å and Al by 1.1 Å", "r2SCAN_energies_along_it_eV": [0.54, 0.58, 0.79, 0.87, 0.32, 0.0]}, {"hop": 2, "between": ["D", "C"], "largest_moves": "Au by 2.5 Å", "r2SCAN_energies_along_it_eV": [0.54, 0.66, 0.86, 0.89, 0.78, 0.54, 0.4], "is_the_highest": true}, {"hop": 3, "between": ["A", "C"], "largest_moves": "Al by 1.0 Å, Au by 0.9 Å and O by 0.9 Å", "r2SCAN_energies_along_it_eV": [0.0, 0.45, 0.76, 0.53, 0.4]}], "a_sequence_of_hops_that_repeats": [1, 2, 3, 1, 2, 3], "at_the_highest_saddle": "Nearest to the guest are 4 O at 2.11 to 2.31 Å and 3 Al at 2.41 to 2.55 Å."}, "r2SCAN_as_relaxed_by_sites_in_the_supercell_eV": {"80": 0.91, "320": 0.89, "80, for the larger cell's form and saddle": 0.94}, "structures": {"about": "The cells are the host's r²SCAN ones. The atoms are those within 4.5 Å of the guest, in Å from it, as r²SCAN relaxed them. The saddle needn't lie beside the lowest form.", "space_group": "Ia-3d (230)", "conventional_cell_ang": [[12.009, 0.0, 0.0], [0.0, 12.009, 0.0], [0.0, 0.0, 12.009]], "supercell_ang": [[12.009, 12.009, 0.0], [12.009, -12.009, 0.0], [-12.009, 0.0, -12.009]], "lowest_form": ["Au 0.00 0.00 0.00", "O -0.20 -1.58 1.13", "O -0.48 1.26 -1.47", "Al -2.03 0.35 -1.22", "O 1.71 0.93 1.50", "Al 2.22 1.52 -0.27", "O 2.63 -0.32 -0.67", "O -2.47 1.19 0.26", "O -1.91 -1.31 -1.68", "Y 2.08 -1.71 1.24", "Al 1.95 -1.51 -1.82", "Al 0.48 1.46 2.68", "O 0.70 -0.94 -2.96", "O 1.40 -2.77 -0.73", "Y -1.06 -3.01 -0.34", "Y -1.09 3.03 -0.26", "O -0.64 0.21 3.26", "Al -1.01 -1.63 2.77", "O -0.68 2.66 2.05", "O 1.36 3.17 0.02", "O 2.28 2.00 -2.09", "O -2.80 -0.95 2.27", "Y 0.43 1.54 -3.48", "Al -1.09 -1.59 -3.41", "Y -2.55 1.42 2.65", "O 0.81 -2.26 3.19", "O -3.47 0.89 -2.17", "O -1.45 -3.38 2.14", "O -1.45 0.25 -4.01", "O 3.88 1.85 0.30", "O -1.51 2.80 -2.98", "O -0.69 -3.34 -2.75", "O -3.47 -2.79 0.05", "Al -4.04 -1.53 1.14", "Al -4.20 1.58 -0.22"], "highest_saddle": ["Au 0.00 0.00 0.00", "O 0.46 -0.65 -1.95", "O 1.04 1.22 1.39", "O -0.99 -0.98 1.77", "O -1.69 1.39 -0.74", "Al -0.01 2.05 -1.28", "Al 0.26 0.08 2.52", "Al 1.66 -1.64 -1.04", "Y -1.41 -1.86 -1.43", "O 0.48 -2.78 -0.37", "O 2.74 -0.91 0.19", "O 1.82 2.15 -1.36", "O 1.43 -1.18 2.78", "Al -2.90 1.69 0.51", "O -0.20 3.54 -0.37", "Y 0.15 -2.95 2.01", "Y 3.15 1.61 0.54", "O -0.49 1.98 -2.95", "O -0.58 1.29 3.41", "O -3.09 -2.01 0.16", "Al -2.83 -1.40 2.02", "O -3.41 0.39 1.60", "Y 0.17 3.12 2.14", "O -2.24 2.84 1.67", "O -3.23 -0.82 -2.26", "Al 3.16 -1.46 2.03", "Y 0.11 0.05 -4.13", "O 2.83 -2.13 -2.24", "Y -2.97 1.57 -2.55", "O -1.15 -1.88 -3.62", "Al 3.08 1.56 -2.49", "O 2.51 0.35 -3.64", "O 2.54 -3.25 1.63", "O 3.74 0.35 2.37"]}, "warnings_in_any_run_including_those_set_aside": {"cutoff_below_recommended": "The cutoff of 420 eV is below the recommended 500 eV.", "changed_spin": "The magnetic moment of an atom or the cell changed by 0.3 Bohr magnetons between two SCF runs.", "changed_orbitals": "An atom's p, d or f electrons moved to other orbitals or atoms between two SCF runs.", "neb_end_point": "The last end point is at least 0.451 eV higher than another geometry on the same side of the energy maximum, so the barrier from this end point is underestimated."}, "run_times": ["a first look at one charge, with several r²SCAN relaxations side by side, in our DFT code (81 atoms): 272 s on 16 vCPUs (AMD EPYC).", "a stretch of the search, which is many r²SCAN relaxations and elastic bands, in our DFT code, 2 runs (81 to 321 atoms): 4,214 to 4,762 s each on 16 vCPUs (AMD EPYC).", "r²SCAN single point, in our DFT code, 2 runs (81 atoms): 16 to 21 s each on 16 vCPUs (AMD EPYC).", "r²SCAN single point, at the higher cutoff and on the finer mesh, in our DFT code, 7 runs (321 atoms): 65 to 111 s each on 16 vCPUs (AMD EPYC).", "relaxations in r²SCAN and then in HSE06, in our DFT code, 2 runs (81 atoms): 52 s each on 16 vCPUs (AMD EPYC).", "elastic bands in r²SCAN and then in HSE06, with their ends' relaxations, in our DFT code, 5 runs (81 atoms): 212 to 447 s each on 16 vCPUs (AMD EPYC).", "HSE06 single point, in our DFT code (81 atoms): 39 s on 16 vCPUs (AMD EPYC).", "r²SCAN single points that test a closed shell against spin-polarised states, in our DFT code, 3 runs (81 to 321 atoms): 35 to 224 s each on 16 vCPUs (AMD EPYC)."]}